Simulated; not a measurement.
{"formula": "ZrTiAg", "space_group": "P4/nmm", "property": "magnetic moments under pressure", "method": {"name": "r²SCAN, from cells of slightly less and more volume with the shape and atoms relaxed, at 0 K", "program": "dft", "known_error": "In our tests of r²SCAN on three strongly magnetic metals, the net moment's fall with pressure was within 12% of the measured one in two of them, but three times too small in YFe₂, and in 29 crystals whose d ln m/d ln V was 1 or more, another meta-GGA found no magnetic order in half, and typically differed by a factor of two in the rest."}, "caution": "The crystal's structure or ground state is in some doubt; see the notes after the results.", "values": {"log_moment_slope_with_log_volume": 7.46, "hydrostatic_bulk_modulus_GPa": 108}, "structure": {"origin_choice": 2, "cell": {"a": 3.495, "c": 9.417}, "sites": [["Zr", "2c", 0.25, 0.25, 0.2516], ["Ti", "2c", 0.25, 0.25, 0.933], ["Ag", "2c", 0.25, 0.25, 0.5784]], "relaxed_in": "r²SCAN", "starting_structure": "a calculated one from the Alexandria database"}, "ground_state": {"method": "r²SCAN", "program": "dft", "energy_above_hull_meV_per_atom": 32, "magnetic_order": "antiferromagnetic"}, "notes_on_the_results": {"notes": ["With 2% less and more volume (steps of 0.02 in ln V), and the shape and atoms relaxed, in the same magnetic order, the pressure changes by +2.25 and −2.08 GPa, which is a bulk modulus of 108 GPa. Each 1% of volume changes a by 0.32% and c by 0.35%.", "The integral of the spin density's size, which is 0.29 μB per atom, changes by −16.47% when squeezed and by +13.35% when stretched, so d ln m/d ln V is 7.46.", "The remaining notes are on the crystal's structure and ground state.", "Only some starts reach its moments, and DFT often gives such a metal moments that the real one lacks, so this one's may not be real.", "In its magnetic order, a distortion strains the crystal by up to 0.8% and shifts atoms by up to 0.04 Å, which is averaged out in the structure that is given."]}, "run_times": {"this_property": ["r²SCAN relaxation in a fixed cell, 9 runs (12 atoms, 400 k-points, spin-polarised): from 42 s to 2.0 min (both of those: 3 steps) on 16 vCPUs, summing to 11 min."]}}